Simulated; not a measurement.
{"formula": "Sr2Au6ZnSi", "space_group": "R-3m", "property": "optical response and colour of a metal", "method": {"name": "r²SCAN", "program": "dft", "known_error": "In our tests on 21 metals, its reflectance near 633 nm missed the measured one by 4 percentage points in the median, but by 19 to 28 in copper, TiN and AuAl₂, and in an earlier test by 38 in VN."}, "notes": ["The spectrum is that of independent particles, without local fields or spin–orbit coupling. The free electrons' damping isn't calculated, but taken as 0.1 eV. The transitions between bands are smeared by 0.1 eV, and their lifetimes, which would smooth peaks and dips, are left out.", "A reflectance is a flat surface's at normal incidence, and the colour is that of its mirror reflection in daylight. They and ε are means over polarisations. The film is free-standing and has that mean ε, and the sunlight is AM1.5G. The sphere is far smaller than the wavelength, and a value for a range is a mean over photon energy. The dip is the lowest clear local minimum from 390 to 750 nm, and its place is only rough.", "r²SCAN puts the filled d bands of Au too high, so any transitions from them begin too low, in a true metal by some tenths of an eV.", "The lowest plasmon is taken as the first energy at which ε₁ rises through zero with an ε₂ under 2, or under 5 if that zero is sharp. The strongest peak of energy loss can lie far higher. Over 8 eV ε₁ often grazes zero, so the plasmon can be many eV wide, and another zero could have counted. Its energy hasn't been tested against measurement."], "structure": {"cell": {"a": 6.701, "c": 17.511}, "sites": [["Sr", "6c", 0, 0, 0.2833], ["Au", "18h", 0.1429, 0.8571, 0.1097], ["Zn", "3a", 0, 0, 0], ["Si", "3b", 0, 0, 0.5]], "relaxed_in": "r²SCAN", "starting_structure": "a calculated one from the Alexandria database"}, "values": {"unscreened_plasma_energy_of_free_electrons_eV": 4.85, "least_unscreened_plasma_energy_over_polarisations_eV": 3.88, "polarisation_of_plasmon_and_onset": "across c", "lowest_plasmon_eV": 9.71, "interband_onset_eV": null, "reflectance_percent": {"450 nm": 53, "550 nm": 61, "633 nm": 64, "650 nm": 63}, "permittivity_at_633_nm": {"ε1": -9.0, "ε2": 15}, "dip_in_reflectance": {"wavelength_nm": 490, "reflectance_percent": 50}, "interband_ε2": {"0.5 eV": 57, "0.75 eV": 33, "1 eV": 30, "1.25 eV": 26, "1.5 eV": 17, "2 eV": 14, "3 eV": 7.6, "5 eV": 4.3}, "plasmonic_quality_−ε1/ε2_at_633_nm": 0.61, "colour_CIELAB": {"L*": 81, "a*": 3, "b*": 7, "C*": 8}, "sunlight_absorbed_by_an_opaque_piece_percent": 36, "daylight_through_a_10_nm_film_percent": 36, "width_of_hyperbolic_range_eV": 0.0, "absorption_of_a_small_sphere_in_water_um2_per_um3": {"400 to 700 nm": 25, "700 to 1350 nm": 5.8}, "mean_interband_ε2_from_800_to_2500_nm": 30}, "ground_state": {"method": "r²SCAN", "program": "dft", "energy_above_hull_meV_per_atom": 84, "magnetic_order": "none"}, "notes_on_the_results": {"notes": ["The free electrons' plasma energy is 4.85 eV (5.3 across c and 3.9 along c). The plasmon is given for light polarised across c, where the crystal conducts best. That polarisation's ε₁ first rises through zero at 6.41 eV, but with an ε₂ of 3.0 that is too damped to count as a plasmon. With such a loss a zero counts only if its width is under a fifth of its energy, and this one's width is 4.46 eV. The lowest zero that is sharp, or has little loss, is the plasmon at 9.71 eV.", "For light polarised across c, the ε₂ of the transitions between bands is already over 1 at 0.3 eV, the lowest energy that is looked at, so no onset is given. A clear window, in which it stays under 1 just above the plasmon, is looked for only where the plasmon lies under 5 eV.", "At 633 nm, depending on the polarisation, it reflects 65% across c and 60% along c, a contrast of 6 points by the unrounded values.", "The absorption of a small sphere of it in water has no strong, clear peak between 0.5 and 5 eV, but rises to 83 μm² per μm³ by 5 eV. The sphere's plasmon needs ε₁ near −3.5 and a small ε₂.", "From 5.03 eV to 6.41 eV, ε₁ is negative for one polarisation and positive for another, and that is the widest of several such stretches. But to count as hyperbolic it has to be larger in size than ε₂ in both, and no such range is 0.05 eV wide. Within that stretch it comes nearest at 6.08 eV, where ε is −0.41 + 3.2i across c and 0.47 + 3.4i along c.", "The remaining notes are on the crystal's structure and ground state.", "The crystal's relaxation began in space group C2/m with 10 atoms in the primitive cell, and ended within 0.03 Å of the higher symmetry of space group R-3m."]}, "run_times": {"this_property": ["r²SCAN single point with independent-particle optics (10 atoms, 288 k-points, 144-point k-mesh for the optics, 152 bands, k·p interpolation between the k-points): 55 s on 16 vCPUs (Intel Xeon)."]}}